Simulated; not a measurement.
{"formula": "Zr9C4O2", "space_group": "P-3c1", "property": "Bader charges", "method": {"name": "r²SCAN, with Bader's analysis of the density", "program": "our DFT code", "known_error": "In our tests on over 100 crystals, our DFT code's and VASP's mean charges of an element differed by 0.01 e in the median, and by about 0.3 e at most, in perchlorates, where our DFT code's match a calculation with all the electrons."}, "notes": ["Sites are numbered by element in the order of the structure's list, and are given only where an element's atoms differ by 0.05 e or more.", "A Bader charge is not an oxidation state: in a salt it's usually smaller, and in an alloy it also counts how the atoms share the space.", "Our own script averages the atoms' charges, and gives any maximum of the density on a bond between two like atoms of a non-metal or metalloid to those atoms.", "Electrons between the atoms, as in an electride, count as an atom's unless the density has a maximum there."], "caution": "The crystal's structure or ground state is in some doubt; see the notes after the results.", "structure": {"cell": {"a": 5.72, "c": 15.966}, "sites": [["Zr", "6f", 0.3272, 0, 0.25], ["Zr", "12g", 0.0089, 0.3422, 0.5825], ["C", "4d", "1/3", "2/3", 0.1737], ["C", "4d", "1/3", "2/3", 0.4949], ["O", "4c", 0, 0, 0.1646]], "relaxed_in": "r²SCAN", "starting_structure": "a calculated one from the Alexandria database"}, "values": {"mean_charges_e": {"Zr": 1.33, "C": -2.24, "O": -1.5}, "charges_of_unlike_sites_e": {"Zr1": 1.28, "Zr2": 1.35, "C1": -2.29, "C2": -2.2}, "mean_basin_volumes_Å3": {"Zr": 16.0, "C": 14.9, "O": 11.1}}, "ground_state": {"method": "r²SCAN", "program": "our DFT code", "energy_above_hull_meV_per_atom": 106, "magnetic_order": "ferromagnetic", "kind_of_order_is_decided_in_this_method": false}, "notes_on_the_results": {"notes": ["The remaining notes are on the crystal's structure and ground state.", "The magnetic order is undecided, since the lowest states are too close to rank with confidence. DFT often gives a metal weak moments that the real one lacks, so this one's may not be real."]}, "run_times": {"this_property": ["Our DFT code, r²SCAN single point with Bader charges (30 atoms, 243 k-points, spin-polarised): 79 s on 16 vCPUs (AMD EPYC)."]}}